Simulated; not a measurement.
{"formula": "TbBi2O4I", "space_group": "P4/mmm", "property": "relaxed structure and formation energy", "method": {"name": "r²SCAN", "program": "Our DFT code, and our DFT code for spin–orbit coupling", "known_error": "On compounds of trivalent lanthanides with 4f in the core in our tests, it missed measured volumes by 1.5% and five formation enthalpies by 0.1 eV per atom on average. Its competing phases and elements may have used one too. Put on one zero, their energies agreed within 0.13 meV per atom in nine of ten, but about one magnetic run in fifty ended in another state."}, "notes": ["A learned potential took the relaxation's first steps, and DFT finished it. No distortion of lower symmetry was looked for, except any that an order of spins or orbitals brings, so the crystal may be unstable against one.", "The values with spin–orbit coupling rest on a further run, with no atom moved. All the others leave it out. In our tests on four compounds of Pb, formation energies lay 0.12 eV per atom below measured enthalpies on average without the coupling, and 0.03 below with it.", "The hull is built from a list of measured and predicted phases of these elements, in the same method. Most of those were relaxed by a learned potential and then loosely by DFT, which in a few left the potential's cell as it was.", "Our list of phases has no other structure of this formula, so none was compared.", "Tb is calculated as trivalent, with its 4f electrons held in the core, so their moment and levels are left out. Its PAW file is pslibrary's, regenerated with an added f projector that was set by agreement with VASP.", "The gap in r²SCAN is typically 20 to 30% too narrow, by our tests.", "With spin–orbit coupling a gap in r²SCAN is usually too narrow, so it needn't be nearer the real one than the gap without."], "values": {"formation_energy_eV_per_atom": -2.099, "energy_above_hull_meV_per_atom": 0, "band_gap_eV": 1.74, "gap_is_direct": false, "least_direct_gap_eV": 2.21, "density_g_per_cm3": 8.58, "volume_Å3_per_atom": 18.58, "magnetic_order_without_4f_moments": "none", "formation_energy_with_spin_orbit_eV_per_atom": -1.987, "band_gap_with_spin_orbit_eV": 1.33, "least_direct_gap_with_spin_orbit_eV": 1.54, "dimensions_of_bonding": 3, "is_polar": false, "nearest_neighbours_Å": {"Bi–O": 2.24, "Tb–O": 2.4, "Bi–I": 3.65}, "neighbours": {"Tb": "8 O at 2.40 Å [TbO₈ cube]", "Bi": "4 O at 2.24 Å and 4 I at 3.65 Å", "O": "2 Bi at 2.24 Å and 2 Tb at 2.40 Å", "I": "8 Bi at 3.65 Å"}, "shortest_distances_of_other_pairs_Å": {"Tb–Bi": 3.71, "Tb–Tb": 3.92, "Bi–Bi": 3.92}, "lowest_mixture_of_other_formulas": [{"formula": "Bi4O5I2", "space_group": "P2_1", "share_of_atoms": 0.688, "formation_energy_eV_per_atom": -1.2, "structure_is_from": "the Materials Project"}, {"formula": "Tb2O3", "space_group": "Ia-3", "share_of_atoms": 0.312, "formation_energy_eV_per_atom": -3.864, "structure_is_from": "the Materials Project"}], "energy_above_that_mixture_meV_per_atom": -66}, "measured": ["Measured at an unlisted temperature: a = 3.913 Å and c = 9.573 Å (Schmidt et al., Zeitschrift für anorganische und allgemeine Chemie 626, 125, 2000; COD 1526545). The relaxed volume is 1.4% larger. In the measured cell, the relaxed fractional coordinates put every atom within 0.05 Å of its measured place.", "Measured: volume 18.33 Å³/atom (diffraction)."], "structure": {"cell": {"a": 3.918, "c": 9.684}, "sites": [["Tb", "1a", 0, 0, 0], ["Bi", "2h", 0.5, 0.5, 0.2549], ["O", "4i", 0, 0.5, 0.1426], ["I", "1b", 0, 0, 0.5]], "relaxed_in": "r²SCAN", "before_relaxation": {"source": "a measured one from the Crystallography Open Database", "space_group": "P4/mmm", "cell": {"a": 3.913, "c": 9.573}, "sites": [["Tb", "1a", 0, 0, 0], ["Bi", "2h", 0.5, 0.5, 0.2597], ["O", "4i", 0, 0.5, 0.145], ["I", "1b", 0, 0, 0.5]]}}, "notes_on_the_results": {"notes": ["The formation energy is relative to hcp Tb (with weak ferromagnetic 5d moments in r²SCAN; another order or stacking of that metal may lie slightly lower), rhombohedral Bi, O₂ molecules and solid I₂.", "The relaxed crystal is itself among the listed phases, one from the Materials Project, and the Materials Project or the COD lists a sample in its space group.", "Formation energies here have false steps from one lanthanide to the next. In our tests against measurement, and relative to La₂O₃, the sesquioxides in plain r²SCAN are bound too weakly by 0.4 eV for each Pr, 0.25 for Nd and 0.1 for Sm, and too strongly for Tb to Tm. The steps are smaller in alloys. The energy above the hull mostly cancels these steps. These calculations overstate the lanthanides' contraction. In our r²SCAN tests against measured cells, insulators' volumes were typically 2% too large with Pr or Nd and 1 to 2% too small with Dy to Tm, against 0.5% too large with Y, La or Lu.", "No moments survive from a start with parallel spins.", "The band gap is indirect, from X to Γ. The least direct gap lies at Γ.", "The earlier builds can't add it with PAW files that hold 4f electrons in the core. The two runs' gaps are 1.32 eV with the coupling and 1.74 eV without it, and the gap that is given adds that change to the ground state's own."]}, "run_times": {"relaxation_and_ground_state": ["Our DFT code, r²SCAN single point (8 atoms, 64 k-points, spin-polarised): 6 s on 4 vCPUs (AMD EPYC).", "Our DFT code, r²SCAN relaxation, 2 runs (8 atoms): 13 s (64 k-points, 6 steps) and 14 s (256 k-points, 4 steps) on 4 vCPUs (AMD EPYC).", "Our DFT code, r²SCAN single point with band energies, 2 runs (8 atoms, 64 k-points): 6 s (bands at 14 k-points) and 10 s (bands at 63 k-points) on 4 vCPUs (AMD EPYC).", "Our DFT code, r²SCAN single point with band energies (8 atoms, 36 k-points, bands at 12 k-points): 20 s on 4 vCPUs (Intel Xeon).", "Our DFT code, r²SCAN+SOC single point with band energies (8 atoms, 36 k-points, bands at 12 k-points, with a search for the band edges over many further k-points): 37 s on 4 vCPUs (Intel Xeon).", "Together these used 7.1 vCPU-minutes."]}}